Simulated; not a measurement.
{"formula": "Ba7SrTi8O24", "space_group": "I4mm", "property": "a calculation that gave no result", "of": {"calculation": "a search for hops in a learned potential", "settings": {"ion": "O", "by": "interstitial"}}, "method": {"name": "a search for hops in a learned potential, for the crystal as relaxed in r²SCAN", "program": "UPET 0.3.1, and the DFT code"}, "notes": ["The remaining notes are on the crystal's structure and ground state.", "The gap in r²SCAN is typically 20 to 30% too narrow, by our tests."], "structure": {"cell": {"a": 7.928, "c": 16.353}, "sites": [["Ba", "2a", 0, 0, 0], ["Ba", "2a", 0, 0, 0.2486], ["Ba", "2a", 0, 0, 0.4981], ["Ba", "4b", 0, 0.5, 0.2488], ["Ba", "4b", 0, 0.5, 0.499], ["Sr", "2a", 0, 0, 0.7528], ["Ti", "8c", 0.2482, 0.2482, 0.6292], ["Ti", "8c", 0.2489, 0.2489, 0.8774], ["O", "8c", 0.2455, 0.2455, 0.7406], ["O", "8c", 0.2494, 0.2494, 0.9894], ["O", "8d", 0.2466, 0, 0.8671], ["O", "8d", 0.2481, 0, 0.6189], ["O", "8d", 0.251, 0, 0.1201], ["O", "8d", 0.2511, 0, 0.3679]], "relaxed_in": "r²SCAN", "starting_structure": "an ordered model of a disordered alloy, made by putting other elements into a structure from the Materials Project or the Crystallography Open Database and relaxing it with the learned potential PET-OMat"}, "ground_state": {"method": "r²SCAN", "program": "dft", "energy_above_hull_meV_per_atom": 4, "magnetic_order": "none"}, "notes_on_the_results": {"notes": ["No barrier is given for interstitial O, since the search in the learned potential failed to reach the saddle of a hop that may decide the barrier, and a second search, in PET-OMat, gave no sound path either. So DFT had no sound path to calculate. The search ran in the learned potential PET-MAD, in a supercell of 80 atoms that repeats every 9.9 Å, with the crystal's lattice held. The interstitial and its saddles were then relaxed again in a cell of 320 atoms (15.9 Å), whose energies are given. The potential has no notion of charge. In PET-MAD the perfect supercell is slightly unstable: relaxed from small random shifts, its atoms end up to 0.08 Å from their sites, and its energy falls by 1.0 meV per atom, or 0.08 eV in all. The hops are those of the distorted supercell, with one of each kind standing for the rest. The interstitial can rest in several forms. Form A is at (0.16, 0.22, 0.72), with 1 Ti at 1.95 Å and 1 O at 1.43 Å. Form B, which is 0.05 eV higher, is at (0.28, 0.33, 0.27), with 1 Ti at 1.98 Å and 1 O at 1.43 Å. Form C, which is 0.13 eV higher, is at (0.27, 0.44, 0.32), with 1 Ti at 1.93 Å and 1 O at 1.44 Å. Form D, which is 0.12 eV higher, is at (0.35, 0.44, 0.36), with 1 Ti at 1.91 Å and 1 O at 1.45 Å. Form E, which is 0.14 eV higher, is at (0.18, 0.25, 0.02), with 1 Ti at 1.96 Å and 1 O at 1.43 Å. Form F, which is 0.13 eV higher, is at (0.18, 0.25, 0.47), with 1 Ti at 1.93 Å and 1 O at 1.43 Å. Form H, which is 0.15 eV higher, is at (0.26, 0.33, 0.47), with 1 Ti at 1.93 Å and 1 O at 1.43 Å. Form G is 0.14 eV higher. Energies are counted from the interstitial's lowest form. The interstitial's lowest hops are one from form E to form H, of 0.73 Å along ⟨201⟩, with its saddle at 0.25 eV; one from form F to form E, of 0.73 Å along ⟨201⟩, at 0.26 eV; one from form A to form B, in which 2 atoms move together, by 0.80 and 0.80 Å, at 0.49 eV. Of 80 candidate hops, 7 were followed to a saddle, and 4 of those proved to be several hops in a row. Halfway along, and roughly relaxed by the potential in the smaller cell, 3 hops whose saddles weren't reached lie at 0.24 eV, 0.28 eV and 0.29 eV. The search broke down there, so that is no result. Their bands had their highest images at 14.61 eV, 23.87 eV and 40.31 eV when given up, which is no result either. The search was then repeated with PET-OMat as the potential. As the potential relaxes them, without DFT, the hops that it followed to a saddle cross the crystal in all three directions at 0.72 eV, which is at best an upper limit. That figure doesn't count as a value. As the potential relaxes it, a form of the interstitial has equivalent places 0.7 Å apart, which the search counts as one. No saddle was sought for the step between them, so if the path needs that step, the barrier may be higher. Halfway along, and roughly relaxed by the potential in the smaller cell, 3 hops whose saddles weren't reached lie at 0.18 eV, 0.24 eV and 0.29 eV. The search broke down there, so that is no result. 2 of their bands had their highest images at 35.01 eV and 27.28 eV when given up, which is no result either. Every barrier, place, length and energy here, but the perfect crystal's, comes from structures that the learned potential relaxed and DFT didn't. Fixed settings of the search for hops, unless a run says otherwise: BFGS relaxes the defect's forms to 0.015 eV/Å or for 150 steps, whichever comes first. A band starts with 5 to 9 images between its ends, and has springs of 1 eV/Å² and the improved tangent. FIRE moves it to 0.3 eV/Å or for 25 steps, and then, with its top image climbing and looser limits for the others, to 0.04 eV/Å or for 80 steps. A band that passes a resting place is split there. A top image that hasn't settled is then moved on its own, by BFGS. A hop is given up if its ends relax to other places, if over 0.12 eV/Å is left on its top image, or if an atom jumps over 2.2 Å between images. In a larger cell BFGS relaxes each form and saddle to 0.01 eV/Å or for 110 steps, with a saddle kept from moving along its band. Any band still running 120 minutes into the search is stopped, and so is any relaxation at 180 minutes. Within one search, any second potential only recalculates the energies, with no atom moved, and its figures aren't given here."]}, "run_times": {"this_calculation": ["The learned potential PET-MAD, relaxations and nudged elastic bands for an interstitial's hops (81 atoms, at least 7 paths, minima and saddles relaxed again with 321 atoms): 2.1 h on 16 vCPUs (AMD EPYC).", "The learned potential PET-OMat, relaxations and nudged elastic bands for an interstitial's hops (81 atoms, at least 23 paths, minima and saddles relaxed again with 321 atoms): 2.1 h on 16 vCPUs (AMD EPYC).", "Together these used 67 vCPU-hours."]}}